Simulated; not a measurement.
{"formula": "BaAg2SnTe3Se", "space_group": "P1", "property": "spin–orbit splittings at the band edges", "method": {"name": "r²SCAN with spin–orbit coupling", "program": "dft", "known_error": "In our tests on 11 semiconductors with no atom heavier than tellurium, r²SCAN's split-off energies were typically 5% under the measured ones (in Carrier and Wei, arXiv:cond-mat/0403409), while its gaps are usually too narrow, and its spin splittings have had only one test against measurement (Sakano et al., arXiv:1205.3005)."}, "notes": ["The bands, and so the gap, were made self-consistent with spin–orbit coupling, with no atom moved.", "Coordinates of k are in the reciprocal axes of the conventional cell.", "The remaining notes are on the crystal's structure and ground state.", "r²SCAN+rVV10 puts Cu's and Ag's filled d levels too high, so such a compound's gap is typically 0.6 to 1.1 eV too narrow, and can close."], "caution": "Some of these results are doubtful; see the notes after them.", "values": {"r²SCAN_gap_without_the_coupling_eV": 0.25, "r²SCAN_gap_with_the_coupling_eV": 0.28, "valence_top_at": "near k = (0.5, 0.45, −0.45)", "conduction_bottom_at": "near k = (0.48, 0.5, −0.47)", "valence_spin_splitting_meV": 59, "valence_spin_splitting_coefficient_α_eV_Å": 0.66, "conduction_spin_splitting_meV": 39, "conduction_spin_splitting_coefficient_α_eV_Å": 0.72}, "structure": {"cell": {"a": 6.913, "b": 6.9, "c": 6.987, "alpha": 109.08, "beta": 115.9, "gamma": 102.51}, "sites": [["Ag", "1a", 0, 0, 0], ["Ag", "1a", 0.3768, 0.4158, 0.1493], ["Ba", "1a", 0.1834, 0.7509, 0.5073], ["Sn", "1a", 0.7131, 0.2148, 0.5096], ["Te", "1a", 0.1007, 0.5967, 0.916], ["Te", "1a", 0.3176, 0.267, 0.4892], ["Te", "1a", 0.6687, 0.2114, 0.0964], ["Se", "1a", 0.7298, 0.8581, 0.5378]], "relaxed_in": "r²SCAN+rVV10", "starting_structure": "a calculated one from the Open Quantum Materials Database"}, "ground_state": {"method": "r²SCAN+rVV10", "program": "dft", "energy_above_hull_meV_per_atom": 40, "magnetic_order": "none"}, "notes_on_the_results": {"notes": ["r²SCAN's gap with the coupling, 0.28 eV, is well under HSE06's with spin–orbit coupling, 0.68, which can make the spin splittings many times too large.", "Without the coupling, neither edge is a threefold level that lies clear of the other bands, so no split-off energy is given.", "Spins at the valence edge: the band's two branches lie 59 meV apart. The edge lies 0.059 Å⁻¹ from the zone-boundary point k = (0.5, 0.5, −0.5), where time reversal makes them meet, and 19 meV higher than the band there. Near that point they part by 2αk, with a linear coefficient α of 0.66 eV Å roughly along [1 1 −3], 0.41 roughly along [1 −2 0], and 0.20 at right angles to both. The spins mix Rashba's pattern with a radial one. Their component along any one axis makes up at most 73% of their squared length, with each direction of k weighted by its splitting squared. But the spin–orbit field that splits the branches keeps less to one axis than the spins do, since they follow it more fully along some axes than along others. The field's share, which is the largest α² over the sum of α² along α's three principal axes, is 68%, and counts as the overall share. Rashba's pattern makes up 26% of the spins' squared length, with the same weights.", "Spins at the conduction edge: the band's two branches lie 39 meV apart. The edge lies 0.030 Å⁻¹ from the zone-boundary point k = (0.5, 0.5, −0.5), where time reversal makes them meet, and 8.8 meV lower than the band there. Near that point they part by 2αk, with a linear coefficient α of 0.72 eV Å roughly along [1 0 −3], 0.14 roughly along [1 2 1], and 0.08 at right angles to both. The spins keep mostly to one axis, roughly along [3 3 1]. Their component along it makes up 97% of their squared length, with each direction of k weighted by its splitting squared. Rashba's pattern makes up 42% of the spins' squared length, with the same weights.", "The remaining notes are on the crystal's structure and ground state.", "The crystal's relaxation moved far from the starting structure."]}, "run_times": {"this_property": ["r²SCAN single point (8 atoms, 48 k-points): 15 s on 4 vCPUs (AMD EPYC).", "r²SCAN single point (8 atoms, 180 k-points): 16 s on 16 vCPUs (AMD EPYC).", "r²SCAN single point with band energies (8 atoms, 120 k-points, bands at 260 k-points): 25 s on 16 vCPUs (AMD EPYC).", "r²SCAN single point with band energies (8 atoms, 120 k-points, bands at 7 k-points): 37 s on 4 vCPUs (AMD EPYC).", "r²SCAN+SOC single point with band energies (8 atoms, 4×4×4 k-mesh, with a search for the band edges over many further k-points): 73 s on 16 vCPUs (AMD EPYC).", "Together these used 34 vCPU-minutes."]}}